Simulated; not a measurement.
{"formula": "WPd6Cu5", "space_group": "Cmmm", "property": "relaxed structure and formation energy", "method": {"name": "r²SCAN", "program": "dft", "known_error": "On alloys and other crystals with few anions or none in our tests, it missed measured formation enthalpies by 0.05 eV per atom and volumes by 1.5% on average. Its competing phases and elements may have used any of our builds. Put on one zero, their energies agreed within 0.13 meV per atom in nine of ten, but about one magnetic run in fifty ended in another state."}, "notes": ["A learned potential took the relaxation's first steps, and DFT finished it. No distortion of lower symmetry was looked for, except any that an order of spins or orbitals brings, so the crystal may be unstable against one.", "The values with spin–orbit coupling rest on a further run, with no atom moved. All the others leave it out.", "The hull is built from a list of measured and predicted phases of these elements, in the same method. Most of those were relaxed by a learned potential and then loosely by DFT, which in a few left the potential's cell as it was.", "In our tests the cohesive energies of 22 transition metals missed by 0.4 eV per atom on average, and a compound carries its elements' errors in proportion.", "The states at the Fermi level are averaged over about 0.1 eV.", "A label such as Pd1 counts that element's sites, in the structure's order.", "The formation energy is relative to bcc W, fcc Pd (ferromagnetic in r²SCAN, unlike the real metal; the moments lower that metal by about 10 meV per Pd atom) and fcc Cu.", "Our list of phases has no other structure of this formula, so none was compared."], "values": {"formation_energy_eV_per_atom": -0.075, "energy_above_hull_meV_per_atom": 38, "cohesive_energy_eV_per_atom": 4.41, "band_gap_eV": 0.0, "states_at_fermi_level_per_eV_per_atom": 0.46, "unenhanced_sommerfeld_coefficient_mJ_per_K2_per_mol_of_atoms": 1.09, "density_g_per_cm3": 11.61, "volume_Å3_per_atom": 13.58, "magnetic_order": "none", "formation_energy_with_spin_orbit_eV_per_atom": -0.073, "band_gap_with_spin_orbit_eV": 0.0, "states_at_fermi_level_with_spin_orbit_per_eV_per_atom": 0.45, "dimensions_of_bonding": 3, "is_polar": false, "nearest_neighbours_Å": {"Pd–Cu": 2.62, "W–Pd": 2.63}, "neighbours": {"W": "8 Pd at 2.63 Å and 4 Cu at 2.77 Å [cuboctahedron]", "Pd1": "6 Cu (2 at 2.62, 2 at 2.63 and 2 at 2.65 Å), 2 W at 2.63 Å and 4 Pd at 2.77 Å [cuboctahedron]", "Pd2": "1 W at 2.63 Å, 7 Cu (1 at 2.63, 4 at 2.64 and 2 at 2.65 Å) and 4 Pd (2 at 2.77 and 2 at 2.78 Å) [cuboctahedron]", "Cu1": "8 Pd (4 at 2.63 and 4 at 2.65 Å) and 4 Cu at 2.77 Å [cuboctahedron]", "Cu2": "8 Pd (2 at 2.62, 4 at 2.64 and 2 at 2.65 Å), 2 W at 2.77 Å and 2 Cu at 2.79 Å [cuboctahedron]", "Cu3": "8 Pd (2 at 2.63, 4 at 2.64 and 2 at 2.65 Å) and 4 Cu (2 at 2.77 and 2 at 2.79 Å) [cuboctahedron]"}, "shortest_distances_of_other_pairs_Å": {"W–W": 3.93}, "lowest_mixture_of_other_formulas": [{"formula": "PdCu", "space_group": "Pm-3m", "share_of_atoms": 0.833, "formation_energy_eV_per_atom": -0.124, "structure_is_from": "the Materials Project"}, {"formula": "WPd8", "space_group": "I4/mmm", "share_of_atoms": 0.094, "formation_energy_eV_per_atom": -0.107, "structure_is_from": "Alexandria"}, {"formula": "W", "share_of_atoms": 0.073}], "energy_above_that_mixture_meV_per_atom": 38}, "structure": {"cell": {"a": 3.93, "b": 11.766, "c": 7.05}, "sites": [["W", "2a", 0, 0, 0], ["Pd", "4l", 0, 0.5, 0.2489], ["Pd", "8n", 0, 0.1662, 0.2496], ["Cu", "2d", 0, 0, 0.5], ["Cu", "4i", 0, 0.3343, 0], ["Cu", "4j", 0, 0.3342, 0.5]], "relaxed_in": "r²SCAN", "before_relaxation": {"source": "a calculated one from the Alexandria database", "space_group": "Cmmm", "cell": {"a": 3.95, "b": 11.845, "c": 7.221}, "sites": [["W", "2a", 0, 0, 0], ["Pd", "4l", 0, 0.5, 0.2473], ["Pd", "8n", 0, 0.1663, 0.2492], ["Cu", "2d", 0, 0, 0.5], ["Cu", "4i", 0, 0.3343, 0], ["Cu", "4j", 0, 0.335, 0.5]]}}, "notes_on_the_results": {"notes": ["No lower state came from starting with parallel or opposed spins."]}, "run_times": {"relaxation_and_ground_state": ["The learned potential PET-MAD, first guess at the structure, which DFT may not use (12 atoms): 12 s on 4 vCPUs (AMD EPYC).", "r²SCAN single point, 10 runs (12 atoms): from 12 s (225 k-points, light settings) to 37 s (72 k-points, spin-polarised) on 4 vCPUs (Intel Xeon), summing to 4.2 min.", "r²SCAN single point, 4 runs (24 atoms, spin-polarised, light settings): from 12 s (108 k-points) to 72 s (150 k-points) on 16 vCPUs, summing to 2.0 min.", "r²SCAN relaxation (12 atoms, 240 k-points, 7 steps): 9 s on 16 vCPUs (AMD EPYC).", "r²SCAN single point with band energies (12 atoms, 300 k-points, bands at 244 k-points): 11 s on 16 vCPUs (AMD EPYC).", "r²SCAN single point with density of states (12 atoms, 108 k-points, 864-point k-mesh for the density of states): 23 s on 16 vCPUs (Intel Xeon).", "r²SCAN+SOC single point with density of states (12 atoms, 108 k-points, 864-point k-mesh for the density of states): 46 s on 16 vCPUs (Intel Xeon).", "Together these used 73 vCPU-minutes."]}}